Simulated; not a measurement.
{"formula": "Na2MgHf2Te6", "space_group": "C2/m", "property": "Bader charges", "method": {"name": "r²SCAN+rVV10, with Bader's analysis of the density", "program": "our DFT code", "known_error": "In our tests on over 100 crystals, our DFT code's and VASP's mean charges of an element differed by 0.01 e in the median, and by about 0.3 e at most, in perchlorates, where our DFT code's match a calculation with all the electrons."}, "notes": ["A Bader charge is not an oxidation state: in a salt it's usually smaller, and in an alloy it also counts how the atoms share the space.", "Our own script averages the atoms' charges, and gives any maximum of the density on a bond between two like atoms of a non-metal or metalloid to those atoms.", "The values leave out spin–orbit coupling.", "The remaining notes are on the crystal's structure and ground state.", "Without spin–orbit coupling, a narrow gap in r²SCAN+rVV10 of a compound of Sb, Te, Hg or Tl can be too wide as well as too narrow.", "With spin–orbit coupling a gap in r²SCAN+rVV10 is usually too narrow, so it needn't be nearer the real one than the gap without."], "structure": {"cell": {"a": 7.155, "b": 12.473, "c": 7.834, "beta": 107.78}, "sites": [["Na", "4g", 0, 0.1631, 0], ["Mg", "2c", 0, 0, 0.5], ["Hf", "4h", 0, 0.3319, 0.5], ["Te", "4i", 0.2698, 0, 0.2776], ["Te", "8j", 0.2457, 0.1693, 0.7242]], "relaxed_in": "r²SCAN+rVV10", "starting_structure": "a calculated one from the Alexandria database"}, "values": {"mean_charges_e": {"Na": 0.85, "Mg": 1.65, "Hf": 1.9, "Te": -1.19}, "mean_basin_volumes_Å3": {"Na": 10.0, "Mg": 6.7, "Hf": 14.9, "Te": 45.9}}, "ground_state": {"method": "r²SCAN+rVV10", "program": "our DFT code", "energy_above_hull_meV_per_atom": 18, "magnetic_order": "none"}, "run_times": {"this_property": ["Our DFT code, r²SCAN+rVV10 single point with Bader charges (11 atoms, 120 k-points): 31 s on 16 vCPUs (Intel Xeon)."]}}